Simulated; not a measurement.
{"title": "V dissolved in CsCl-type RuSi", "series": ["Guests in CsCl-type RuSi, between the sites", "Guests in CsCl-type RuSi, on the Ru site", "Guests in CsCl-type RuSi, on the Si site", "V in silicides, between the sites", "V in silicides, on a metal's site", "V in silicides, on a non-metal's site"], "method": "Plane-wave PAW DFT in our DFT code, in a neutral periodic cell of the ideal crystal, of fixed size, at 0 K, with no zero-point energy or spin–orbit coupling. The learned potential PET-OMat-S 1.0 proposed starting structures, and gives none of the values. r²SCAN relaxed them with quicker settings: a 2×2×2 k-mesh, a smearing of 0.2 eV, coarser grids, larger cores for a host's late metals, and plane waves that fade out around 390 eV. r²SCAN's energies are single points at those structures, on a 6×6×6 mesh (interpolated from a coarser one) with that cutoff at 450 eV and a search for lower electronic and magnetic states, and are extrapolated from a smearing of 0.1 eV to none. PBEsol, RPBE and optB86b-vdW gave single points on the coarse mesh, with spin only where r²SCAN has moments and with those structures stretched to each one's own lattice, and take r²SCAN's correction for the mesh.", "definitions": "A solution energy is that of putting one guest atom in the crystal, and is positive where that costs energy. The guest comes from body-centred cubic V. A removed host atom goes to a reservoir at either of two limits. Each is where the host meets that pure element (hexagonal close-packed Ru; diamond-cubic Si) or, if that comes first, where the other element's vacancies cost nothing. Each method has its own limits, which are named as in r²SCAN. These are outer bounds, which ignore antisites, the host's other compounds and any that the guest would form. A relaxation volume is by how much the defect would swell a free crystal, from the cell's pressure. The strain energy is roughly what that swelling would take off the solution energy, and hasn't been taken off. A route's highest saddle includes the making of any vacancy, and so is its activation energy in equilibrium, along its easiest direction. Routes and sites that aren't listed aren't compared, and may be lower.", "known_errors": "These solution energies haven't been checked against measurements. Interstitials' barriers in compounds haven't been checked against measurements. In compounds, activation energies were on average 51% off the measured ones, and 9 of 10 were too high. That misses our mark for the values. In tests, a final mesh 1.6 times as dense moved 9 solution energies by 0.03 eV on average (0.9% of their size, and 0.06 eV at most). Cells of twice the size moved 15 solution energies by 0.05 eV on average (1.4% of their size, and 0.19 eV at most). VASP in our DFT code's place moved 9 solution energies by 0.01 eV on average (0.3% of their size, and 0.03 eV at most).", "doubts": ["Some of these results are doubtful; see the notes after them."], "host": {"name": "CsCl-type RuSi", "structure": "CsCl type", "space_group": "Pm-3m (221)", "r²SCAN lattice constants, Å": [2.914, 2.914, 2.914], "r²SCAN bulk modulus, GPa": 279, "supercell": "108 sites, at least 12.36 Å from their images", "formation energy, eV per atom": {"r²SCAN": -0.65, "PBEsol": -0.71, "RPBE": -0.6, "optB86b-vdW": -0.59}, "r²SCAN mean Bader charges, e": {"Ru": -0.78, "Si": 0.78}, "r²SCAN chemical potentials, in eV from the pure elements'": {"Si-rich": {"Ru": -1.3, "Si": 0.0}}}, "sites": {"on the Ru site": {"solution energy, eV": {"against pure Ru": {"r²SCAN": 1.02, "PBEsol": 0.97, "RPBE": 1.01, "optB86b-vdW": 0.93}, "Ru-rich (where Si vacancies cost nothing)": {"r²SCAN": 0.0, "PBEsol": 0.46, "RPBE": 0.28, "optB86b-vdW": 0.36}, "Si-rich": {"r²SCAN": -0.28, "PBEsol": -0.46, "RPBE": -0.19, "optB86b-vdW": -0.24}}, "agreement": "r²SCAN, PBEsol, RPBE and optB86b-vdW put its value against pure Ru from 0.93 to 1.02 eV, a spread of 9% of r²SCAN's value.", "in r²SCAN": {"guest's nearest atoms' distances, Å": {"Si": [2.48, 2.48, 2.48, 2.48, 2.48, 2.48, 2.48, 2.48], "Ru": [2.97, 2.97, 2.97, 2.97, 2.97, 2.97]}, "guest's Bader charge, e": 0.72, "guest's Bader volume, Å³": 9.5, "guest's moment, μB": 0.0, "relaxation volume, Å³": -0.8, "those distances in the perfect crystal, Å": {"Si": [2.52, 2.52, 2.52, 2.52, 2.52, 2.52, 2.52, 2.52], "Ru": [2.91, 2.91, 2.91, 2.91, 2.91, 2.91]}, "guest's distance from the site, Å": 0.0, "largest move of a host atom, Å": 0.06, "strain energy of the fixed cell, eV": 0.0, "atoms around the guest (x y z from it, Å)": "Si 1.43 1.43 1.43; Si 1.43 -1.43 1.43; Si -1.43 1.43 1.43; Si 1.43 1.43 -1.43; Si 1.43 -1.43 -1.43; Si -1.43 1.43 -1.43; Si -1.43 -1.43 1.43; Si -1.43 -1.43 -1.43; Ru 0.00 2.97 0.00; Ru 2.97 0.00 0.00; Ru 0.00 -2.97 0.00; Ru -2.97 0.00 0.00; Ru 0.00 0.00 2.97; Ru 0.00 0.00 -2.97"}}, "on the Si site": {"solution energy, eV": {"against pure Si": {"r²SCAN": 0.28, "PBEsol": 0.79, "RPBE": 0.53, "optB86b-vdW": 0.53}, "Ru-rich (where Si vacancies cost nothing)": {"PBEsol": -0.13, "RPBE": 0.06, "optB86b-vdW": -0.07}, "Si-rich": {"r²SCAN": 0.28, "PBEsol": 0.79, "RPBE": 0.53, "optB86b-vdW": 0.53}}, "in r²SCAN": {"guest's nearest atoms' distances, Å": {"Ru": [2.54, 2.54, 2.54, 2.55, 2.55, 2.55, 2.55, 2.55], "Si": [2.9, 2.9, 2.9, 2.9, 2.9, 2.9]}, "guest's Bader charge, e": 1.23, "guest's Bader volume, Å³": 8.5, "guest's moment, μB": 1.02, "relaxation volume, Å³": 1.8, "guest's moment in the other methods, μB": {"PBEsol": 0.25, "RPBE": 0.0, "optB86b-vdW": 0.03}, "those distances in the perfect crystal, Å": {"Ru": [2.52, 2.52, 2.52, 2.52, 2.52, 2.52, 2.52, 2.52], "Si": [2.91, 2.91, 2.91, 2.91, 2.91, 2.91]}, "guest's distance from the site, Å": 0.0, "largest move of a host atom, Å": 0.02, "strain energy of the fixed cell, eV": 0.0, "atoms around the guest (x y z from it, Å)": "Ru -1.47 -1.47 -1.47; Ru -1.47 -1.47 1.47; Ru -1.47 1.47 1.47; Ru 1.47 -1.47 1.47; Ru -1.47 1.47 -1.47; Ru 1.47 1.47 -1.47; Ru 1.47 -1.47 -1.47; Ru 1.47 1.47 1.47; Si 0.00 0.00 2.90; Si 0.00 0.00 -2.90; Si 0.00 -2.90 0.00; Si -2.90 0.00 0.00; Si 0.00 2.90 0.00; Si 2.90 0.00 0.00"}}, "added, as an interstitial": {"solution energy, eV": {"r²SCAN": 6.52, "PBEsol": 6.89, "RPBE": 6.16, "optB86b-vdW": 6.34}, "agreement": "r²SCAN, PBEsol, RPBE and optB86b-vdW put it from 6.16 to 6.89 eV, a spread of 11% of r²SCAN's value.", "in r²SCAN": {"form": "The guest is on a site of Si, 0.2 Å from its centre. An atom of Si (2.6 Å from the guest) lies off the sites, 2.13 Å from an atom of Si.", "guest's nearest atoms' distances, Å": {"Si": [2.59, 2.64, 2.96, 2.97, 2.97, 2.98, 3.0], "Ru": [2.61, 2.61, 2.61, 2.61, 2.64, 2.64, 2.71, 2.71]}, "guest's moment, μB": 1.66, "relaxation volume, Å³": 26.2, "atoms around the guest (x y z from it, Å)": "Si 0.00 1.32 2.23; Ru -1.51 1.34 -1.65; Ru 1.51 1.34 -1.65; Ru -1.54 -1.64 1.33; Ru 1.54 -1.64 1.33; Ru 1.92 1.36 1.19; Ru -1.92 1.36 1.19; Si 0.00 2.64 -0.05; Ru 1.48 -1.60 -1.61; Ru -1.48 -1.60 -1.61; Si 0.00 -0.71 2.87; Si -2.96 -0.20 -0.21; Si 2.96 -0.20 -0.21; Si 0.00 -0.11 -2.98; Si 0.00 -3.00 -0.15", "strain energy of the fixed cell, eV": 0.45}}}, "compared": {"Ru-rich (where Si vacancies cost nothing)": {"lowest of these sites": {"r²SCAN": "Ru site", "PBEsol": "Si site", "RPBE": "Si site", "optB86b-vdW": "Si site"}, "each route's highest saddle over the guest on its lowest site, or in a pair with a vacancy where that lies lower, eV": {"as an interstitial": {"r²SCAN": 7.32, "PBEsol": 7.31, "RPBE": 6.61, "optB86b-vdW": 6.79}, "by Ru vacancies": {"r²SCAN": 4.55, "PBEsol": 5.69, "RPBE": 4.54, "optB86b-vdW": 5.1}, "by Si vacancies": {"r²SCAN": 4.0, "PBEsol": 3.88, "RPBE": 3.56, "optB86b-vdW": 3.67}}, "such a pair's depth under the lowest site, with its vacancy paid for and with no clusters, eV": {"on Si sites": {"r²SCAN": 0.07, "PBEsol": 0.11, "RPBE": 0.14, "optB86b-vdW": 0.14}}, "lowest of these routes": {"r²SCAN": "by Si vacancies", "PBEsol": "by Si vacancies", "RPBE": "by Si vacancies", "optB86b-vdW": "by Si vacancies"}}, "Si-rich": {"lowest of these sites": {"r²SCAN": "Ru site", "PBEsol": "Ru site", "RPBE": "Ru site", "optB86b-vdW": "Ru site"}, "each route's highest saddle over the guest on its lowest site, eV": {"as an interstitial": {"r²SCAN": 7.52, "PBEsol": 7.53, "RPBE": 6.72, "optB86b-vdW": 6.82}, "by Ru vacancies": {"r²SCAN": 4.21, "PBEsol": 4.07, "RPBE": 3.72, "optB86b-vdW": 3.92}, "by Si vacancies": {"r²SCAN": 4.74, "PBEsol": 5.94, "RPBE": 4.62, "optB86b-vdW": 4.9}}, "lowest of these routes": {"r²SCAN": "by Ru vacancies", "PBEsol": "by Ru vacancies", "RPBE": "by Ru vacancies", "optB86b-vdW": "by Ru vacancies"}}}, "notes_on_the_results": {"doubts": ["With the final settings the guest on the Si site has forces of up to 0.40 eV/Å, so its energy may be a little high.", "The guest's moment in the guest on the Si site differs between the two meshes, so the other methods' correction for the mesh is doubtful.", "The route as an interstitial has doubts, which its own record lists.", "The route by Ru vacancies has doubts, which its own record lists.", "The route by Si vacancies has doubts, which its own record lists."]}, "run_times": ["r²SCAN relaxation of the perfect supercell, in our DFT code (108 atoms): 90 s on 16 vCPUs (Intel Xeon).", "r²SCAN single points at the full cutoff, on the fine mesh with a search for lower electronic states, and on the coarse mesh, in our DFT code, 7 runs (108 to 109 atoms): 28 to 74 s each on one H100.", "single points in PBEsol, RPBE, optB86b-vdW, in our DFT code, 4 runs (108 to 109 atoms): 11 to 34 s each on one H100.", "relaxations of a reference crystal or molecule in each functional, in our DFT code, 8 runs (1 to 8 atoms): 6 to 13 s each on 8 vCPUs (AMD EPYC).", "a search for single sites' forms with the learned potential PET-OMat-S 1.0, which only proposes structures, 2 runs (108 atoms): 38 to 40 s each on 4 vCPUs (Intel Xeon).", "r²SCAN relaxations of one site, in our DFT code, 2 runs (108 atoms): 240 to 258 s each on 8 vCPUs (AMD EPYC 9755).", "a search for forms and paths with the learned potential PET-OMat-S 1.0, which only proposes structures (109 atoms): 1,049 s on 8 vCPUs (AMD EPYC).", "a stretch of the search for the lowest path, which is many r²SCAN relaxations and elastic bands, in our DFT code (109 atoms): 1,397 s on one H100."]}